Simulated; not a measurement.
{"material": "amorphous Si₅₈Mg₄₂ oxide", "family": "silicate glasses and oxynitrides", "design": {"base": "Si", "second": "Mg", "second_percent": 42, "third": null, "third_percent": 0, "fourth": null, "fourth_percent": 0, "nitrogen": 0}, "nominal_atomic_percent": {"Mg": 16.28, "O": 61.24, "Si": 22.48}, "method": "One cell of this glass, which learned potentials quenched from the melt and DFT then relaxed. One cell's values scatter about the glass's. Springs kept the hot anions from pairing. So fast a quench leaves more disorder than a real glass has, and the composition may really crystallise or unmix. VASP then calculated the cells in r²SCAN+rVV10 at one k-point, without spin. A cell counts as relaxed if no force is over 0.15 eV/Å. A learned potential proposes how the ions follow a strain or a field, and directions in which it slides are pinned. That can leave one cell's modulus a fifth too high. The moduli are Voigt's averages, an upper bound. Neighbours are counted within 1.32 times the cation's usual distance to its three nearest anions, and their means are over the cations. The mean bond length averages each kind of bond's median. The formation energy is from the elements' crystals and molecules, whose runs had their own cutoff and k-meshes, with no correction. The electrons' responses are plain r²SCAN's. The spectrum is of independent electrons on a finer mesh, with the empty bands raised by HSE06's shift. Tauc's line is fitted where α is 30,000 to 200,000 per cm, and no gap is given where it ends well below the cells' lowest transitions. The index is at 633 nm, from ε∞ in a finite field, with that spectrum's dispersion.", "check_against_measurements": {"summary": "Against measurements on dense films and bulk glasses of oxides and oxynitrides, this method's mean error, and its root-mean-square error in a change, were: density 1% low and 5% (45 cases); Young's modulus 18% low and 21% (29 cases); index 1% high and 3% (34 cases); dielectric constant κ 3% low and 37% (76 cases); Tauc gap 13% low and 23% (31 cases, and 1 with no value). Over amorphous materials of all sorts, they were 1% high and 2% for 50 bond lengths, and 1% high and 13% for 53 coordination numbers. No formation energy or thermal conductivity was compared.", "properties": {"density": {"bar": "met", "least_change_taken_as_resolved": "12%"}, "Young's modulus": {"bar": "missed, with an error in a change of 21% (23% among films), against a bar of 11% and 64% for predicting no change", "least_change_taken_as_resolved": "26%"}, "refractive index": {"bar": "missed, with an error in a change of 4.1% among films, against a bar of 3.5% and 19% for predicting no change", "least_change_taken_as_resolved": "7%"}, "dielectric constant κ": {"bar": "missed, with an error in a change of 37% (45% among films), against a bar of 15% and 90% for predicting no change", "least_change_taken_as_resolved": "57%"}, "Tauc gap": {"bar": "missed, with an error in a change of 23%, against a bar of 9% and 39% for predicting no change", "least_change_taken_as_resolved": "26%"}, "mean bond length": {"bar": "missed, with an error in a change of 2.7% among films, against a bar of 2% and 22% for predicting no change", "least_change_taken_as_resolved": "4%"}, "mean coordination number": {"bar": "missed, with an error in a change of 13% (15% among films), against a bar of 10% and 69% for predicting no change", "least_change_taken_as_resolved": "17%"}}}, "atoms_in_the_cell": {"Mg": 16, "O": 60, "Si": 22}, "density_g_per_cm3": 2.717, "youngs_modulus_gpa": 95.101, "mean_coordination": 4.263, "mean_bond_length_angstrom": 1.803, "formation_energy_ev_per_atom": -2.982, "static_dielectric_constant": 5.962, "refractive_index": 1.576, "tauc_gap_ev": 5.957, "bulk_modulus_gpa": 75.282, "shear_modulus_gpa": 36.877, "electronic_dielectric_constant": 2.452, "hse06_gap_between_levels_at_gamma_ev": 5.05, "failures": [], "structure_from_the_learned_potential": {"cubic_cell_side_angstrom": 10.635, "positions_angstrom": {"Mg": [[9.031, 0.751, 4.458], [1.36, 1.079, 0.21], [2.858, 3.515, 3.812], [9.465, 3.445, 6.674], [9.088, 0.18, 1.629], [7.934, 8.823, 6.429], [5.653, 4.323, 3.979], [5.008, 0.12, 5.832], [2.818, 10.476, 7.971], [9.901, 8.19, 3.892], [5.077, 7.168, 2.255], [0.777, 6.104, 5.056], [1.516, 1.764, 6.315], [5.603, 1.798, 2.39], [7.645, 8.188, 1.593], [8.84, 2.895, 10.212]], "O": [[6.198, 2.8, 9.22], [7.674, 5.803, 7.042], [3.786, 5.98, 1.503], [8.905, 2.591, 5.016], [2.184, 5.529, 7.143], [6.622, 9.744, 5.392], [8.646, 6.357, 1.626], [9.844, 5.197, 5.813], [1.775, 4.492, 9.552], [3.347, 7.877, 3.376], [3.331, 7.373, 5.861], [2.987, 0.252, 9.9], [9.571, 8.792, 2.017], [1.471, 8.498, 1.616], [9.904, 8.486, 7.686], [6.39, 6.715, 0.89], [4.35, 3.93, 10.52], [2.154, 1.31, 1.905], [1.685, 7.909, 8.098], [6.953, 2.96, 3.211], [0.603, 8.113, 5.425], [3.429, 1.428, 6.761], [7.756, 4.284, 0.265], [9.463, 9.981, 5.696], [3.783, 9.592, 1.549], [4.094, 7.177, 8.325], [1.125, 10.483, 6.93], [4.251, 3.717, 7.86], [6.546, 7.94, 7.971], [4.934, 9.09, 9.88], [10.403, 0.759, 3.088], [7.623, 9.559, 0.297], [0.696, 3.359, 7.342], [0.094, 5.196, 0.867], [7.59, 4.892, 4.608], [9.433, 4.066, 2.847], [2.452, 5.416, 4.326], [0.2, 2.708, 10.585], [8.006, 1.419, 0.458], [0.003, 10.371, 0.311], [8.449, 7.438, 5.11], [4.393, 3.362, 5.206], [6.948, 0.406, 8.807], [8.123, 6.545, 9.598], [5.903, 5.43, 8.897], [10.566, 6.413, 3.332], [4.436, 3.523, 2.51], [5.48, 0.638, 0.504], [7.762, 0.092, 3.167], [10.628, 7.84, 10.214], [8.44, 2.52, 8.047], [10.613, 5.899, 8.364], [2.034, 10.113, 3.678], [5.969, 1.884, 6.792], [5.028, 6.138, 4.085], [4.462, 9.612, 7.369], [1.658, 2.063, 4.421], [5.2, 0.407, 3.797], [2.216, 3.87, 1.41], [6.272, 8.612, 2.921]], "Si": [[4.206, 10.247, 0.142], [2.626, 9.078, 2.579], [4.476, 2.688, 6.638], [8.28, 3.547, 3.86], [1.13, 4.731, 8.1], [7.032, 0.298, 10.474], [3.767, 4.442, 1.307], [7.072, 6.406, 8.4], [0.112, 9.292, 6.421], [8.421, 5.923, 5.592], [0.096, 8.865, 0.85], [0.161, 7.497, 8.666], [5.169, 4.028, 9.174], [2.841, 7.003, 7.341], [1.369, 0.953, 3.232], [7.63, 5.832, 0.411], [9.9, 5.503, 2.216], [1.049, 4.036, 0.311], [3.543, 6.61, 4.413], [6.451, 9.965, 3.767], [5.031, 8.505, 8.38], [6.96, 1.894, 8.134]]}}, "structure_relaxed_by_dft": {"cubic_cell_side_angstrom": 10.633, "positions_angstrom": {"Mg": [[9.032, 0.754, 4.459], [1.362, 1.08, 0.211], [2.868, 3.514, 3.819], [9.455, 3.458, 6.683], [9.092, 0.177, 1.629], [7.922, 8.835, 6.43], [5.66, 4.326, 3.978], [4.984, 0.111, 5.818], [2.828, 10.498, 7.971], [9.906, 8.198, 3.899], [5.076, 7.18, 2.247], [0.785, 6.112, 5.051], [1.502, 1.759, 6.315], [5.597, 1.805, 2.388], [7.644, 8.184, 1.596], [8.853, 2.892, 10.209]], "O": [[6.177, 2.786, 9.222], [7.677, 5.799, 7.035], [3.776, 5.999, 1.502], [8.907, 2.593, 5.023], [2.183, 5.515, 7.141], [6.609, 9.75, 5.391], [8.636, 6.35, 1.631], [9.85, 5.204, 5.804], [1.78, 4.487, 9.552], [3.351, 7.881, 3.384], [3.335, 7.365, 5.865], [2.998, 0.265, 9.901], [9.564, 8.783, 2.019], [1.468, 8.483, 1.627], [9.895, 8.477, 7.686], [6.386, 6.714, 0.883], [4.348, 3.938, 10.524], [2.161, 1.322, 1.903], [1.676, 7.888, 8.098], [6.954, 2.955, 3.209], [0.608, 8.113, 5.43], [3.426, 1.429, 6.752], [7.756, 4.279, 0.25], [9.46, 9.985, 5.701], [3.78, 9.582, 1.544], [4.092, 7.165, 8.331], [1.129, 10.479, 6.942], [4.238, 3.716, 7.862], [6.542, 7.939, 7.967], [4.938, 9.085, 9.88], [10.401, 0.762, 3.088], [7.628, 9.545, 0.294], [0.69, 3.35, 7.342], [0.098, 5.203, 0.869], [7.594, 4.895, 4.601], [9.436, 4.067, 2.846], [2.456, 5.415, 4.321], [0.204, 2.709, 10.589], [8.021, 1.411, 0.446], [0.013, 10.367, 0.323], [8.442, 7.45, 5.104], [4.398, 3.368, 5.203], [6.945, 0.4, 8.799], [8.126, 6.546, 9.592], [5.904, 5.421, 8.883], [10.56, 6.422, 3.336], [4.444, 3.538, 2.511], [5.491, 0.632, 0.507], [7.765, 0.09, 3.165], [10.621, 7.831, 10.218], [8.434, 2.526, 8.053], [10.601, 5.879, 8.372], [2.033, 10.116, 3.675], [5.963, 1.888, 6.791], [5.039, 6.141, 4.079], [4.451, 9.607, 7.367], [1.666, 2.063, 4.423], [5.193, 0.412, 3.781], [2.218, 3.877, 1.417], [6.266, 8.617, 2.912]], "Si": [[4.213, 10.245, 0.143], [2.625, 9.074, 2.58], [4.472, 2.691, 6.636], [8.283, 3.545, 3.86], [1.129, 4.723, 8.1], [7.04, 0.29, 10.466], [3.766, 4.457, 1.31], [7.07, 6.403, 8.393], [0.113, 9.291, 6.431], [8.423, 5.932, 5.585], [0.095, 8.854, 0.854], [0.152, 7.482, 8.669], [5.16, 4.027, 9.175], [2.841, 6.991, 7.344], [1.372, 0.959, 3.23], [7.628, 5.829, 0.403], [9.9, 5.508, 2.218], [1.053, 4.041, 0.315], [3.55, 6.609, 4.413], [6.447, 9.969, 3.763], [5.026, 8.5, 8.378], [6.953, 1.894, 8.135]]}}, "run_times": ["melt and quench on the learned potential PET-MAD-S 1.6 (with VASP's single points, to correct its pressure), 3 runs (98 atoms): 10,063 to 10,141 s each on 4 vCPUs (AMD EPYC).", "r²SCAN+rVV10 relaxation in VASP, 6 runs (98 to 101 atoms): 191 to 503 s each on 16 vCPUs (AMD EPYC, Intel Xeon).", "r²SCAN response to a field in VASP, 4 runs (98 atoms): 659 to 1,236 s each on 16 vCPUs (AMD EPYC, Intel Xeon).", "r²SCAN+rVV10 force constants in VASP, 4 runs (98 atoms): 422 to 551 s each on 16 vCPUs (AMD EPYC, Intel Xeon).", "r²SCAN+rVV10 elastic constants in VASP, 6 runs (98 to 101 atoms): 529 to 986 s each on 16 vCPUs (AMD EPYC, Intel Xeon).", "HSE06 levels in VASP, 4 runs (98 atoms): 94 to 182 s each on 16 vCPUs (AMD EPYC).", "r²SCAN optical spectrum in VASP, 4 runs (98 atoms): 309 to 784 s each on 16 vCPUs (AMD EPYC, Intel Xeon).", "melt and quench on the learned potential PET-MAD-S 1.6, 3 runs (98 to 101 atoms): 4,526 to 6,901 s each on 4 vCPUs (AMD EPYC)."]}